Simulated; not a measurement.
{"formula": "Rb2LiGdI6", "space_group": "Fm-3m", "property": "relaxed structure and formation energy", "method": {"name": "r²SCAN+rVV10", "program": "our DFT code"}, "notes": ["A learned potential took the relaxation's first steps, and DFT finished it. No distortion of lower symmetry was looked for, except any that an order of spins or orbitals brings, so the crystal may be unstable against one.", "The values with spin–orbit coupling rest on a further run, with no atom moved and the spins started along c. All the others leave it out. In our tests on six compounds, our DFT code and VASP differed by 0.01 eV per atom on average in the coupling's effect on the formation energy.", "The hull is built from a list of measured and predicted phases of these elements, in the same method. Most of those were relaxed by a learned potential and then loosely by DFT, which in a few left the potential's cell as it was.", "Our list of phases has no other structure of this formula, so none was compared.", "The gap of a halide in r²SCAN+rVV10 is typically 25 to 35% too narrow, by our tests.", "With spin–orbit coupling a gap in r²SCAN+rVV10 is usually too narrow, so it needn't be nearer the real one than the gap without.", "r²SCAN+rVV10 can choose the wrong magnetic order, or give one to a crystal that really has none."], "caution": "Some of these results are doubtful; see the notes after them.", "values": {"formation_energy_eV_per_atom": -1.585, "energy_above_hull_meV_per_atom": 41, "cohesive_energy_eV_per_atom": 3.21, "band_gap_eV": 2.52, "gap_is_direct": true, "least_direct_gap_eV": 2.52, "density_g_per_cm3": 4.39, "volume_Å3_per_atom": 41.51, "magnetic_order": "ferromagnetic", "kind_of_order_is_decided_in_this_method": false, "net_moment_μB_per_formula_unit": 7.0, "formation_energy_with_spin_orbit_eV_per_atom": -1.569, "band_gap_with_spin_orbit_eV": 2.16, "dimensions_of_bonding": 3, "is_polar": false, "nearest_neighbours_Å": {"Li–I": 2.91, "Gd–I": 3.01, "Rb–I": 4.19}, "neighbours": {"Rb": "12 I at 4.19 Å [RbI₁₂ cuboctahedron]", "Li": "6 I at 2.91 Å [LiI₆ octahedron]", "Gd": "6 I at 3.01 Å [GdI₆ octahedron]", "I": "1 Li at 2.91 Å, 1 Gd at 3.01 Å and 4 Rb at 4.19 Å"}, "lowest_mixture_of_other_formulas": [{"formula": "Rb2GdI5", "space_group": "Pnma", "share_of_atoms": 0.8, "formation_energy_eV_per_atom": -1.69, "structure_is_by_analogy": true}, {"formula": "LiI", "space_group": "Fm-3m", "share_of_atoms": 0.2, "formation_energy_eV_per_atom": -1.365, "structure_is_from": "the Materials Project"}], "energy_above_that_mixture_meV_per_atom": 41}, "structure": {"cell": {"a": 11.841}, "sites": [["Rb", "8c", 0.25, 0.25, 0.25], ["Li", "4a", 0, 0, 0], ["Gd", "4b", 0.5, 0.5, 0.5], ["I", "24e", 0.2457, 0, 0]], "relaxed_in": "r²SCAN+rVV10", "before_relaxation": {"source": "a guess, made by putting other elements into a known structure and scaling its cell", "space_group": "Fm-3m", "cell": {"a": 11.926}, "sites": [["Rb", "8c", 0.25, 0.25, 0.25], ["Li", "4a", 0, 0, 0], ["Gd", "4b", 0.5, 0.5, 0.5], ["I", "24e", 0.2469, 0, 0]]}}, "notes_on_the_results": {"notes": ["Another state ties with parallel spins, which are shown by convention.", "Through its 6 I, Li shares corners with 6 Gd. Through its 6 I, Gd shares corners with 6 Li. That count leaves out Rb.", "The formation energy is relative to bcc Rb, bcc Li, ferromagnetic hcp Gd and solid I₂.", "The magnetic order is undecided, since the lowest states are too close to rank with confidence. The spins lie 8.4 Å or more apart and hardly couple, so they would be paramagnetic at all but the lowest temperatures.", "The band gap is direct, at Γ. Both edges of the gap belong to the minority spin."], "on_the_method": {"known_error": "On compounds with a large volume per atom in our tests, it missed measured formation enthalpies by 0.06 eV per atom and volumes by 1.7% on average. Its competing phases and elements may have used any of our builds. Put on one zero, their energies agreed within 0.13 meV per atom in nine of ten, but about one magnetic run in fifty ended in another state."}}, "run_times": {"relaxation_and_ground_state": ["The learned potential PET-OMat, first guess at the structure, which DFT may not use (10 atoms): 8 s on 4 vCPUs (Intel Xeon).", "Our DFT code, r²SCAN+rVV10 single point, 5 runs (spin-polarised): from 13 s (10 atoms, 16 k-points, light settings) to 29 s (20 atoms, 16 k-points, light settings) on 4 vCPUs (Intel Xeon), summing to 98 s.", "Our DFT code, r²SCAN+rVV10 relaxation (10 atoms, 3×3×3 k-mesh, spin-polarised, 5 steps): 26 s on 4 vCPUs (Intel Xeon).", "Our DFT code, r²SCAN+rVV10 relaxation, 3 runs (spin-polarised, 2 steps): from 8 s (10 atoms, 5×5×5 k-mesh) to 24 s (20 atoms, 64 k-points) on 16 vCPUs (Intel Xeon), summing to 50 s.", "Our DFT code, r²SCAN+rVV10 single point with band energies (10 atoms, 128 k-points, bands at 22 k-points, spin-polarised): 14 s on 16 vCPUs (Intel Xeon).", "Our DFT code, r²SCAN+rVV10 single point with band energies, 2 runs (10 atoms, spin-polarised): 23 s (16 k-points, bands at 7 k-points) and 25 s (128 k-points, bands at 2 k-points) on 4 vCPUs (Intel Xeon).", "Our DFT code, r²SCAN+rVV10+SOC single point with band energies, 2 runs (10 atoms, 16 k-points): 22 s (bands at 7 k-points) and 27 s (with a search for the band edges over many further k-points) on 16 vCPUs (Intel Xeon).", "Together these used 42 vCPU-minutes."]}}